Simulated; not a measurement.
{"formula": "NaIO2F2", "space_group": "Cmcm", "property": "large polarons", "method": {"name": "r²SCAN, by Fröhlich's model and Feynman's solution of it, from the band masses, the Born charges and the vibrations at Γ", "program": "dft", "known_error": "In our tests on six simple semiconductors and halides, the electrons' coupling lay within 20% of the value that follows from measurements in five (listed by Devreese, arXiv:cond-mat/0004497) and was half of it in CuCl (whose measured phonon we took from memory), and holes, edges of d or f bands and compounds of Pb, Bi or Po weren't tested."}, "notes": ["Spin–orbit coupling is left out. Where an edge is made of the levels of I, other than s levels, it can change that carrier's mass severalfold, and the other values change with the mass.", "Masses are in electron masses, at the polar phonons' energy from each band edge, and α is the Fröhlich coupling. The model leaves out short-range forces, which can trap a carrier whatever its α.", "Here k is in the reciprocal vectors of the cell that is given.", "The remaining notes are on the crystal's structure and ground state.", "The gap of a halide in r²SCAN is typically 25 to 35% too narrow, by our tests."], "values": {"electron_frohlich_coupling": 7.49, "electron_polaron_binding_meV": null, "electron_polaron_mass_m_e": null, "hole_frohlich_coupling": 9.22, "hole_polaron_binding_meV": null, "hole_polaron_mass_m_e": null, "mean_longitudinal_polar_phonon_meV": 43}, "structure": {"cell": {"a": 6.965, "b": 7.29, "c": 7.343}, "sites": [["Na", "4a", 0, 0, 0], ["I", "4c", 0, 0.464, 0.25], ["O", "8f", 0, 0.3112, 0.0606], ["F", "8g", 0.2073, 0.9642, 0.25]], "relaxed_in": "r²SCAN", "starting_structure": "a measured one from the Crystallography Open Database"}, "ground_state": {"method": "r²SCAN", "program": "dft", "energy_above_hull_meV_per_atom": 0, "magnetic_order": "none"}, "notes_on_the_results": {"notes": ["ε∞ is 2.60 and ε₀ is 7.37, and 1/ε∞ − 1/ε₀, as a mean over directions, is 0.244. The longitudinal polar modes that screen most lie between 22 and 104 meV. One mean stands for them only roughly.", "Electrons, at a point near k = (0.52, 0.23, 0): the conductivity mass is 1.9, and α uses ⟨√m⟩² = 2.9. Summed over the polar modes, α is 7.49, and with a mean phonon of 42 meV the length √(ħ/2mω) is 5.6 Å. The polaron is bound by 375 meV, and its mass is 150. With the band's anisotropy, the coupling adds to the polaron's mass, to first order, as α = 11.17 would in a round band. By direction and band, the masses run from about 0.90 to 99 or more, so one mass stands for them only roughly. The polaron's binding and mass count as no value, since so strongly coupled a carrier may well trap itself and hop, which a large polaron's model doesn't describe.", "Holes, at a point near k = (0.55, 0.41, 0.37): the conductivity mass is 2.9, and α uses ⟨√m⟩² = 4.2. Summed over the polar modes, α is 9.22, and with a mean phonon of 43 meV the length √(ħ/2mω) is 4.6 Å. The polaron is bound by 514 meV, and its mass is 600. With the band's anisotropy, the coupling adds to the polaron's mass, to first order, as α = 14.59 would in a round band. By direction and band, the masses run from about 0.89 to 39 or more, so one mass stands for them only roughly. The polaron's binding and mass count as no value, since so strongly coupled a carrier may well trap itself and hop, which a large polaron's model doesn't describe. The conductivity mass and the polaron's mass are unsure, since they depend on how the band is interpolated and averaged between the calculated directions.", "Each band within 0.12 eV of an edge is calculated out to 0.4 Å⁻¹ from it, and interpolated smoothly between the calculated directions. The conductivity mass is from the carriers' mean squared speed in those bands, by Boltzmann's weights. Their kT is set to two fifths of the phonons' energy, so that a parabolic band's current would be carried at that energy.", "For the coupling and the range of masses, a band is taken as a parabola in each direction, which understates α and the polaron's mass where it flattens further out. Where it doesn't reach the phonons' energy, the parabola is fitted where it comes nearest to that, and is rough. In the coupling, a split-off band counts by its Boltzmann factor at 300 K, or is left out if it's over 0.04 eV away and flat in some direction. A polaron's mass is the conductivity mass times the factor that Feynman's whole solution gives for the ellipsoid that best fits its band."]}, "run_times": {"this_property": ["r²SCAN DFPT Γ-point phonons, permittivity and Born charges with their ground state (12 atoms, 75 k-points, further k-points of its own for the field's response): 22 s on 16 vCPUs (AMD EPYC).", "r²SCAN single point with band energies, 2 runs (12 atoms, 75 k-points): 8 s (bands at 196 k-points) and 10 s (bands at 392 k-points) on 16 vCPUs (AMD EPYC).", "Together these used 11 vCPU-minutes."]}}